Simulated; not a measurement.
{"formula": "AlF3", "space_group": "Pm-3m", "property": "quasiparticle band gap", "method": {"name": "G₀W₀ from r²SCAN, without phonons or spin–orbit coupling", "program": "dft", "known_error": "In our tests on 11 crystals to which it gave over 7 eV, G₀W₀ from r²SCAN missed the measured band gap by 0.45 eV on average and by up to 0.9, and was too wide in all five oxides and too narrow in three of four fluorides."}, "notes": ["Excitons absorb light below this gap: in our calculations on halides by 0.1 eV in a network with a narrow gap, as in PbI₂, and by 0.5 to 2.3 eV where the gap is wide or the complexes are separate, as in NaCl, LiF and Cs₂TiBr₆.", "The DFT code gives the quasiparticle levels, and our own scripts extrapolate them in plane waves and k-points and interpolate them onto a denser mesh of k-points.", "The remaining notes are on the crystal's structure and ground state.", "A real form can lie above another if it is made at high pressure or temperature. DFT can also misrank two forms, as r²SCAN puts rutile above anatase, and hcp Co above bcc."], "structure": {"cell": {"a": 3.596}, "sites": [["Al", "1a", 0, 0, 0], ["F", "3d", 0.5, 0, 0]], "relaxed_in": "r²SCAN", "starting_structure": "a calculated one from the Materials Project"}, "values": {"band_gap_eV": 13.37, "gap_type": "indirect", "valence_top_at": "R", "conduction_bottom_at": "Γ", "least_direct_gap_eV": 14.24, "least_direct_gap_at": "Γ", "numerical_error_eV": 0.09, "quasiparticle_weight_at_valence_top": 0.85, "quasiparticle_weight_at_conduction_bottom": 0.91, "gap_between_the_same_states_in_r²SCAN_eV": 8.66, "gap_between_the_same_states_with_bare_exchange_eV": 20.4}, "measured": ["Measured on AlF3 (R-3c): band gap 11.0 eV (approximate value)."], "ground_state": {"method": "r²SCAN", "program": "dft", "energy_above_hull_meV_per_atom": 10, "band_gap_eV": 8.66, "magnetic_order": "none"}, "notes_on_the_results": {"notes": ["On 128 k-points, with the screening and the empty bands cut off at 100 eV, G₀W₀'s gap is an unconverged 12.57 eV. Extrapolating the mesh, from 64 and 128 points, changes that by −0.01 eV. Extrapolating the basis, by runs with harder PAW files and cutoffs of up to 600 eV on a coarser mesh, changes it by +0.80 eV. The numerical error is about ±0.09 eV, mostly from the basis.", "Leaving out phonons usually makes so wide a gap wider than the real one, but G₀W₀ itself can fall short here, and the two errors then partly cancel: against measured gaps with the phonons' narrowing removed, G₀W₀ from r²SCAN was 0.3 eV too narrow in MgO and 0.9 in LiF.", "The remaining notes are on the crystal's structure and ground state.", "The crystal's relaxation began in space group P321 with 12 atoms in the primitive cell, and ended within 0.03 Å of the higher symmetry of space group Pm-3m.", "The crystal lies 10 meV per atom above another structure of this formula, a measured one (COD 1000467) in space group R-3c."]}, "run_times": {"this_property": ["G₀W₀@r²SCAN quasiparticle energies with their ground state, 6 runs (4 atoms): from 6 s (16 k-points, 118 bands, 100 eV screening cutoff) to 78 s (16 k-points, 1,567 bands, 600 eV screening cutoff) on 4 vCPUs (AMD EPYC), summing to 2.2 min."]}}